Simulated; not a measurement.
{"title": "The resistivity that dilute Cu adds to Au", "method": "Plane-wave PAW DFT in our DFT code, at 570 eV with a Fermi–Dirac smearing of 0.1 eV. In a small cell of 64 sites, r²SCAN relaxed each defect from one or more shaken starts with no symmetry, and the lowest end was searched for lower electronic and magnetic states in each functional but LAK, which is run without spin, and only where r²SCAN finds no moment. A moment that gains under 0.01 eV is dropped. That form, and up to two within 0.2 eV of it, were then relaxed with their symmetry held in a large cell of 216 sites at the crystal's own lattice, which chose between them. The resistivity is that of a lone defect in the infinite metal, to all orders in the large cell's self-consistent potential (on 4×4×4 k-points), and is averaged over its equivalent sites and orientations. One at.% is one defect for each 100 of the crystal's atoms. PBEsol, RPBE and LAK take the same structure, scaled to their own volume of the crystal. It's the cold, dilute limit, with no phonons, clusters or Kondo effect, and with no spin–orbit coupling unless that is named.", "our tests": "In our r²SCAN tests on about ten symmetric defects in six good metals, a denser mesh or a smearing of 0.04 eV changed the resistivity by at most 2%, and a cell of half the size by at most 4% (or 5% for one very weak scatterer). On 28 impurities' places, about twice as many fresh starts of the same kinds found nothing lower by more than about 0.01 eV, but other kinds of start often did. The functionals' spread is no bound on the error. Where H, B, C, N, O, F, P, S, Cl or Ar stands for a host atom, it was also searched from farther off that site. That found a lower form or pair at about one site in five, as their records say. Other guests had that search only in a few roomy hosts. About 600 of the searched sites also had a wider search in VASP, which led to a still lower form or pair at about 4% of them, so some of the rest probably have one too.", "lab check": "This method passed its lab check on elemental metals. The main method differed from the measured residual resistivities of 67 solutes and vacancies, in 12 elemental metals, by 30% on average, where our limit for passing is 35%. The 6 vacancies were off by a factor of 1.6 on average (5 too high), and the 12 solutes in cobalt by a factor of 1.6 on average (11 too low). The worst was a magnetic solute, too low by a factor of 4.9 in r²SCAN, but within a quarter in three other functionals. The main method differed from 6 less certain values, among them Ru's only two, by a factor of 2.3 on average. We found no measurement for Rh, Ir or a compound.", "host": {"formula": "Au", "structure": "fcc", "space group": "Fm-3m (225)", "a, b and c in r²SCAN, Å": [4.124, 4.124, 4.124]}, "defects": [{"defect": "Cu on the Au site", "the added resistivity in the dilute limit, in µΩ·cm per at.%, as a mean over directions": {"r²SCAN": 0.276, "PBEsol": 0.262, "RPBE": 0.25, "LAK": 0.32}, "the methods' range, as % of their mean": 25, "that resistivity from the small cell, in r²SCAN": {"relaxed": 0.281, "with the host's atoms left on their sites": 0.227, "relaxed, with spin–orbit coupling": 0.365}, "the relaxed defect, in r²SCAN": {"nearest atoms' distances from it, Å (and those of their sites in the perfect crystal)": ["12 Au at 2.86 (2.92)"], "largest move of a host atom, Å": 0.06, "swelling of the crystal at a fixed number of sites, Å³, from the stress": -5.4, "Bader charge, e": 0.44}, "search": {"starts": 1}, "doubts": ["Some of these results are doubtful; see the notes after them."], "notes_on_the_results": {"doubts": ["Spin–orbit coupling, which these values lack, raises the small cell's by 30%."]}}], "series": ["The resistivity of Cu in place of an atom in conductors for wiring", "The resistivity of foreign atoms on the Au site of Au"], "structures, in r²SCAN": {"crystal": {"primitive vectors, Å": [[0.0, 2.0622, 2.0622], [2.0622, 0.0, 2.0622], [2.0622, 2.0622, 0.0]], "atoms, Å": ["Au 0 0 0"], "supercell, in primitive vectors": [[6, 0, 0], [0, 6, 0], [0, 0, 6]]}, "Cu on the Au site": {"place in the crystal, Å": [0.0, 0.0, 0.0], "nearest atoms, from there": ["Cu 0 0 0", "Au 2.022 2.022 0", "Au -2.022 -2.022 0", "Au 2.022 0 2.022", "Au 0 -2.022 2.022", "Au -2.022 0 -2.022", "Au 0 2.022 -2.022", "Au 0 2.022 2.022", "Au -2.022 0 2.022", "Au -2.022 2.022 0", "Au 0 -2.022 -2.022", "Au 2.022 0 -2.022", "Au 2.022 -2.022 0", "Au 0 0 4.128", "Au 0 4.128 0", "Au -4.128 0 0", "Au 4.128 0 0", "Au 0 -4.128 0", "Au 0 0 -4.128"]}}, "run_times": ["r²SCAN relaxation of the perfect crystal in our DFT code (1 atoms): 6 s on 8 vCPUs (AMD EPYC).", "r²SCAN relaxations from several starts, without symmetry, in our DFT code (64 atoms): 385 s on 16 vCPUs (AMD EPYC).", "r²SCAN search for lower electronic states in our DFT code (64 atoms): 265 s on 16 vCPUs (AMD EPYC).", "PBEsol stresses of the perfect crystal, for its volume, in our DFT code (1 atoms): 8 s on 8 vCPUs (AMD EPYC).", "PBEsol search for lower electronic states in our DFT code (64 atoms): 168 s on 16 vCPUs (AMD EPYC).", "RPBE stresses of the perfect crystal, for its volume, in our DFT code (1 atoms): 7 s on 8 vCPUs (AMD EPYC).", "RPBE search for lower electronic states in our DFT code (64 atoms): 136 s on 16 vCPUs (AMD EPYC).", "r²SCAN relaxation in our DFT code (216 atoms): 137 s on 16 vCPUs (AMD EPYC).", "r²SCAN residual resistivity in our DFT code, in which at least one calculation stopped for want of memory: 300 s on 16 vCPUs (AMD EPYC).", "r²SCAN residual resistivity in our DFT code (216 atoms): 31 s on one H200.", "PBEsol residual resistivity in our DFT code, in which at least one calculation stopped for want of memory: 250 s on 16 vCPUs (AMD EPYC).", "PBEsol residual resistivity in our DFT code (216 atoms): 22 s on one H200.", "RPBE residual resistivity in our DFT code, in which at least one calculation stopped for want of memory: 192 s on 16 vCPUs (AMD EPYC).", "RPBE residual resistivity in our DFT code (216 atoms): 24 s on one H200.", "LAK stresses of the perfect crystal, for its volume, in our DFT code (1 atoms): 8 s on 8 vCPUs (AMD EPYC).", "LAK residual resistivity in our DFT code, in which at least one calculation stopped for want of memory: 170 s on 16 vCPUs (AMD EPYC).", "LAK residual resistivity in our DFT code (216 atoms): 31 s on one H200.", "r²SCAN residual resistivity in our DFT code, 2 runs (64 atoms): 33 to 38 s each on 16 vCPUs (AMD EPYC).", "r²SCAN+SOC residual resistivity in our DFT code (64 atoms): 237 s on 16 vCPUs (AMD EPYC).", "r²SCAN single point on the perfect supercell in our DFT code, 2 runs (64 to 216 atoms): 9 to 58 s each on 16 vCPUs (AMD EPYC).", "PBEsol single point on the perfect supercell in our DFT code (216 atoms): 45 s on 16 vCPUs (AMD EPYC).", "RPBE single point on the perfect supercell in our DFT code (216 atoms): 45 s on 16 vCPUs (AMD EPYC).", "r²SCAN stresses of the perfect crystal, for its volume, in our DFT code (1 atoms): 6 s on 8 vCPUs (AMD EPYC)."]}